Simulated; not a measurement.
{"step": "CH3C(O)2CC(CH2)O* → CH3C(O)O* + CH2C(C)O*", "face": "Mo(111)", "about": "Part of a network of reactions for the thermal atomic layer deposition of Mo on itself. The slab was cut from the crystal at rev-vdW-DF2's lattice (a = 3.149 Å), and is 9.7 Å thick, with its lowest 50% of atoms held. In rev-vdW-DF2 its surface energy is 8% above that of the lowest face that was tried, (110). In rev-vdW-DF2's tests of this slab with Cl, CO and an adatom, a finer k-mesh than the energies' moved an energy of adsorption by up to 0.03 eV (1.5%), a wider cell (where the site was the same) by 0.010 eV (0.6%), and more held layers by 0.06 eV (3.7%), where the percentages are of those energies' mean size.", "method": "Plane-wave PAW DFT in our DFT code. rev-vdW-DF2 made the structures and vibrations, from starts that learned potentials proposed, and r²SCAN+rVV10, optB88-vdW and RPBE are single points on those structures. optB88-vdW is close kin to rev-vdW-DF2, so their agreement shows little, and RPBE has no dispersion, so it binds large fragments too weakly. A star marks what is adsorbed. Each fragment is alone in its cell on a clean face, where a film that grows is crowded and rough. Energies are electronic, with no zero-point energy unless they say so. The slab is Mo84, with its lowest 42 atoms held, in a cell of 1.20 nm² by 27.5 Å, with a dipole correction. Its k-mesh is 2×2 shifted for structures and 3×3 shifted for energies, which are extrapolated from a Gaussian smearing of 0.2 eV. Each energy had a search for lower electronic states. rev-vdW-DF2's also tested for a magnet, and the other methods have spin only where it found one. Wavenumbers are with the slab held still, so by the reduced mass the stretch of a bond to one of its atoms is too low, by up to about half where that atom is much the lighter. Reactants and products are each at their lowest found, and apart, from runs that aren't among those timed here. Atoms count as bonded within 1.22 times the sum of their covalent radii plus 0.1 Å, and hollows of different stacking aren't told apart.", "search": "The learned potential PET-MAD began 18 scans and 40 guesses with the bonds half made, and refined the lowest, which it also tried at 24 other places. Another learned potential climbed from 32 copies of the lowest tops. DFT tried 2 of the lowest paths, and a lower one may exist. Moves between sites and conformers are taken to be faster than the step. One calculator jumped between all these structures, which is the likely cause of any warning on its trajectory's energy.", "known_errors": ["Against 15 barriers of small molecules on Ru, Rh, Ir and NiAl, derived from measurements (three are those of functionals that match molecular beams, one of them RPBE), the mean absolute error was 0.41 eV (46% of the mean size) in rev-vdW-DF2, 0.50 (55%) in r²SCAN+rVV10, 0.35 (39%) in optB88-vdW and 0.16 (18%) in RPBE. On average rev-vdW-DF2 put the 7 from the gas 0.56 eV (77%) too low, the 5 splittings on the surface 0.29 eV (31%) too low and the 3 recombinations 0.28 eV (22%) too high. In rev-vdW-DF2, 29 differences between them of over 0.2 eV (0.87 on average) were 58% off, and 86% had the right sign. So rev-vdW-DF2 missed our pass mark (0.2 eV and 25%, with differences under 50% off and 85% right in sign). RPBE met it. Trends between faces are barely tested. No measured case had a halogen, a precursor or a large ligand, or was on Mo or a silicide.", "A random 162 steps were searched again on PET-MAD alone, about three times as hard and from another seed. In rev-vdW-DF2 its top was over 0.1 eV lower (about 14% of a typical barrier) in 24, and that much higher in 11. Only 10 of the lower ones were converged saddles that lead to the products, and those were at most 0.5 eV lower.", "As a test of the program alone, VASP made r²SCAN+rVV10 single points on the same structures for 1099 steps of smaller fragments without spin. Its barriers differed from our DFT code's by a mean 0.004 eV (0.6% of their mean size), and by at most 0.03."], "outcome": "The top is a saddle that was converged on DFT's forces, with a negative curvature along its mode. DFT relaxations from its two sides gave the structures before and after it. Those could stop at 0.05 eV/Å, so either may be a shelf and no true minimum.", "top_above_the_reactants_eV": {"rev-vdW-DF2": 0.49, "r²SCAN+rVV10": 0.56, "optB88-vdW": 0.52, "RPBE": 0.38, "range": "0.18 eV, 37% of their mean size (0.07 eV without RPBE)"}, "reaction_energy_eV": {"rev-vdW-DF2": -0.62, "r²SCAN+rVV10": -0.62, "optB88-vdW": -0.65, "RPBE": -0.98, "range": "0.36 eV, 50% of their mean size (0.03 eV without RPBE)", "signs": "agree"}, "rates": {"about": "By transition-state theory, at kT/h over the highest in free energy of the top and the two sides, with no tunnelling, diffusion or count of equivalent paths. Where two fragments meet, a constant is per site, and is to be multiplied by both coverages. The adsorbate's atoms vibrate harmonically on a rigid slab, with imaginary modes and those under 50 cm⁻¹ raised to that, which understates the entropy of what is loosely bound.", "°C": [200, 300, 400], "forward": {"rev-vdW-DF2_zero_point_change_to_the_top_eV": -0.05, "rev-vdW-DF2_prefactor_over_the_top_at_300_°C_per_s": "1.9e+13", "log10_rate_constant_per_s": {"rev-vdW-DF2": [8.5, 9.4, 10.0], "r²SCAN+rVV10": [7.7, 8.8, 9.5], "optB88-vdW": [8.1, 9.1, 9.8], "RPBE": [9.6, 10.3, 10.8], "range": [1.9, 1.5, 1.3], "range_without_RPBE": [0.8, 0.6, 0.5]}}, "backward": {"rev-vdW-DF2_zero_point_change_to_the_top_eV": -0.03, "rev-vdW-DF2_prefactor_over_the_top_at_300_°C_per_s": "2.8e+11", "log10_rate_constant_per_s": {"rev-vdW-DF2": [0.0, 2.0, 3.4], "r²SCAN+rVV10": [-0.8, 1.3, 2.8], "optB88-vdW": [-0.7, 1.4, 2.9], "RPBE": [-2.7, -0.3, 1.5], "range": [2.7, 2.3, 1.9], "range_without_RPBE": [0.8, 0.7, 0.6]}}}, "in_rev-vdW-DF2": {"apart": {"CH3C(O)2CC(CH2)O*": "C to 2 Mo (×3); O to 1 Mo; C to 1 Mo; O to 2 Mo (×2)", "CH3C(O)O*": "O to 2 Mo; O to 1 Mo", "CH2C(C)O*": "C to 4 Mo; C to 1 Mo (×2); O to 2 Mo"}, "along_the_path": {"before": {"eV_against_the_top_on_the_structures_mesh": -0.42, "parting_C6–C7_Å": 1.55, "bonded": "C to 2 Mo (×3); O to 1 Mo (×2); O to 2 Mo"}, "top": {"eV_against_the_top_on_the_structures_mesh": 0.0, "parting_C6–C7_Å": 2.03, "bonded": "C to 2 Mo (×2); O to 1 Mo (×2); C to 3 Mo; O to 2 Mo"}, "after": {"eV_against_the_top_on_the_structures_mesh": -0.46, "parting_C6–C7_Å": 2.96, "bonded": "C to 2 Mo (×2); O to 1 Mo (×2); C to 4 Mo; O to 2 Mo"}}, "at_the_top": {"bonds_to_the_slab_Å": {"C1–Mo(s)": [2.35, 2.47], "C4–Mo(s)": [2.3, 2.41], "O5–Mo(s)": [2.0], "C6–Mo(s)": [2.14, 2.21, 2.29], "O12–Mo(s)": [2.14, 2.18], "O13–Mo(s)": [2.02]}, "own_bonds_Å": {"C1–C4": 1.47, "C4–O5": 1.35, "C4–C6": 1.46, "C7–C8": 1.51, "C7–O12": 1.37, "C7–O13": 1.31}, "bader_charge_e": -2.53, "bader_charges_e": {"C1": -0.34, "C4": 0.45, "O5": -1.06, "C6": -0.74, "C7": 1.26, "C8": 0.04, "O12": -1.12, "O13": -1.15}, "work_function_eV": {"clean": 4.27, "with_it": 4.18}, "d_band_centre_of_the_bonded_atoms_when_clean_eV": -0.15, "largest_move_of_a_slab_atom_Å": 0.23, "wavenumbers_cm-1": "373i 135 160 173 178 194 232 248 271 310 334 358 415 467 517 543 586 606 630 654 827 856 885 966 986 1004 1147 1175 1202 1259 1349 1367 1417 1428 2919 2948 3003 3020 3056", "structure_Å": "C1 0.00 0.00 1.64; H2 0.83 -0.58 2.08; H3 -0.18 0.96 2.16; C4 -1.25 -0.75 1.46; O5 -2.40 -0.28 1.97; C6 -1.24 -2.00 0.71; C7 -1.62 -3.58 1.94; C8 -1.20 -3.10 3.31; H9 -0.15 -2.78 3.31; H10 -1.31 -3.95 4.00; H11 -1.85 -2.28 3.63; O12 -0.72 -4.42 1.33; O13 -2.88 -3.89 1.80; Mo(s) -0.32 -0.50 -0.63; Mo(s) 1.30 1.38 0.06; Mo(s) -3.10 0.01 0.12; Mo(s) -2.10 -2.52 -1.35; Mo(s) 0.49 -3.10 0.10; Mo(s) -1.25 -5.03 -0.66; Mo(s) -3.80 -4.46 0.10"}}, "run_times": ["a search for a fragment's poses with the learned potential PET-MAD (97 atoms): 1,447 s on 16 vCPUs (Intel Xeon).", "a search for a step's saddles with the learned potential PET-MAD (97 atoms): 1,271 s on 16 vCPUs (AMD EPYC).", "rev-vdW-DF2 search for a saddle and its ends in our DFT code, with the learned potential PET-MAD choosing the steps (97 atoms): 1,369 s on 16 vCPUs (AMD EPYC).", "rev-vdW-DF2 relaxation of a slab in our DFT code (84 atoms): 71 s on 16 vCPUs (Intel Xeon).", "rev-vdW-DF2 single point on a slab in our DFT code, with a search for lower electronic states, 3 runs (84 to 97 atoms): 73 to 871 s each on 16 vCPUs (AMD EPYC, Intel Xeon).", "r²SCAN+rVV10 single point on a slab in our DFT code, with a search for lower electronic states, 2 runs (84 to 97 atoms): 220 to 286 s each on 16 vCPUs (AMD EPYC).", "optB88-vdW single point on a slab in our DFT code, with a search for lower electronic states, 2 runs (84 to 97 atoms): 70 to 133 s each on 16 vCPUs (AMD EPYC).", "RPBE single point on a slab in our DFT code, with a search for lower electronic states, 2 runs (84 to 97 atoms): 80 to 114 s each on 16 vCPUs (AMD EPYC).", "searches for saddles and their ends with a learned potential, and not DFT (97 atoms): 34 s on one shared H100.", "rev-vdW-DF2 force constants of an adsorbate by finite differences in our DFT code, 3 runs (97 atoms): 576 to 3,304 s each on 16 vCPUs (AMD EPYC, Intel Xeon)."]}